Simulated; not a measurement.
{"formula": "BaAg4Ga2", "space_group": "Cmmm", "property": "orbital make-up of the electronic states", "method": {"name": "r²SCAN, with Löwdin's projections of the states", "program": "our DFT code", "known_error": "In our tests on 61 crystals, our DFT code and VASP agreed within 0.05 eV on a centre and 1 point on a share nine times in ten, but another choice of orbitals often changes a share by 10 to 60% of itself, and typically moves a centre by 0.1 eV, or by 0.3 for an early metal's d and 0.7 for a metal's p."}, "notes": ["Our DFT code projects the states on free atoms' orbitals, made orthogonal by Löwdin's method, and our own script averages over energy, so counts and shares are approximate.", "A shell's centre is the mean energy of the middle 80% of its filled states, over all its element's atoms, and its marks are the means around their 10% and 90% points. Its count includes its share of the bonds, so a formally empty shell has one too.", "Energies are from the Fermi level, and states are counted down to −12 eV, or −17 for Ba 5p, Ga 4s and Ga 4p. A shell may have gaps between its marks, so its centre is a mean and needn't be a level. Weight in a distant band can pull a mark far out, and the centre too.", "Densities of states are of both spins, and are converged to about 5%, except beside narrow peaks and in dips. Those at the Fermi level are averaged over about 0.1 eV, so beside a steep edge they take in its tail.", "The rest of the states lies in shells that aren't named, such as most elements' outer s, or in no orbital, as between the atoms. Most metals' empty p shells aren't projected on, so their neighbours' counts and shares take in part of that weight.", "The empty d shell of Ba is projected on for the shares, and not for the counts.", "The d shell of Ba is wide enough to take in part of the neighbours' states, so its weight at the Fermi level can be too high.", "These states are calculated without spin–orbit coupling, which would split Ba 5p."], "values": {"filled_shells": {"Ba 5p": {"electrons_per_atom": 6.0, "centre_eV": -13.59, "lower_mark_eV": -13.7, "upper_mark_eV": -13.0}, "Ag 4d": {"electrons_per_atom": 9.8, "centre_eV": -4.89, "lower_mark_eV": -5.9, "upper_mark_eV": -3.9}, "Ga 4s": {"electrons_per_atom": 1.4, "centre_eV": -6.34, "lower_mark_eV": -8.1, "upper_mark_eV": -1.9}, "Ga 4p": {"electrons_per_atom": 2.7, "centre_eV": -2.32, "lower_mark_eV": -6.3, "upper_mark_eV": -0.3}}, "states_at_the_fermi_level_per_eV_per_atom": 0.37, "mean_states_per_eV_per_atom_in_ranges_from_the_fermi_level": {"−1.5 to 0 eV": 0.4, "−0.3 to 0 eV": 0.38, "0 to 0.3 eV": 0.37, "0 to 1.5 eV": 0.35}, "shares_at_the_fermi_level_percent": {"Ga 4p": 48, "Ba 5d": 21, "Ag 4d": 8, "Ga 4s": 5, "the rest": 17}, "states_at_the_fermi_level_per_eV_per_atom_of_its_element": {"Ba 5d": 0.55, "Ag 4d": 0.053, "Ga 4s": 0.06, "Ga 4p": 0.62}}, "structure": {"cell": {"a": 4.707, "b": 13.682, "c": 4.726}, "sites": [["Ba", "2a", 0, 0, 0], ["Ag", "4i", 0, 0.3105, 0], ["Ag", "4j", 0, 0.1907, 0.5], ["Ga", "4j", 0, 0.4021, 0.5]], "relaxed_in": "r²SCAN", "starting_structure": "a calculated one from the Alexandria database"}, "ground_state": {"method": "r²SCAN", "program": "our DFT code", "energy_above_hull_meV_per_atom": 25, "magnetic_order": "none"}, "notes_on_the_results": {"notes": ["Within 1.5 eV of the Fermi level the density of states, per eV and atom and averaged over about 0.1 eV, is highest (0.45) at −0.65 eV. Within 1.5 eV of the Fermi level it is lowest (0.31) at +1.35 eV."]}, "run_times": {"this_property": ["Our DFT code, r²SCAN single point with density of states, 2 runs (7 atoms, 8×8×8 k-mesh, 3,150-point k-mesh for the density of states): 27 to 28 s each on 16 vCPUs (AMD EPYC).", "Of these, the runs added for the analysis of the shells (methods run: r²SCAN) used 7.5 vCPU-minutes.", "Of these, the runs added for the analysis of the Fermi level (methods run: r²SCAN) used 7.2 vCPU-minutes.", "A calculation may also rest on runs that weren't added for it."]}}